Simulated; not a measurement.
{"formula": "Y2Ge3", "space_group": "P4/mbm", "property": "relaxed structure and formation energy", "method": {"name": "r²SCAN", "program": "dft", "known_error": "On alloys and other crystals with few anions or none in our tests, it missed measured formation enthalpies by 0.05 eV per atom and volumes by 1.5% on average. Its competing phases and elements may have used one too. Put on one zero, their energies agreed within 0.13 meV per atom in nine of ten, but about one magnetic run in fifty ended in another state."}, "notes": ["A learned potential took the relaxation's first steps, and DFT finished it. No distortion of lower symmetry was looked for, except any that an order of spins or orbitals brings, so the crystal may be unstable against one.", "The hull is built from a list of measured and predicted phases of these elements, in the same method. Most of those were relaxed by a learned potential and then loosely by DFT, which in a few left the potential's cell as it was.", "In our tests the cohesive energies of 22 transition metals missed by 0.4 eV per atom on average, and a compound carries its elements' errors in proportion.", "The states at the Fermi level are averaged over about 0.1 eV.", "A label such as Ge1 counts that element's sites, in the structure's order.", "The formation energy is relative to hcp Y (ferromagnetic in r²SCAN, unlike the real metal; the moments lower that metal by about 40 meV per Y atom) and diamond Ge."], "values": {"formation_energy_eV_per_atom": -0.747, "energy_above_hull_meV_per_atom": 79, "cohesive_energy_eV_per_atom": 4.72, "band_gap_eV": 0.0, "states_at_fermi_level_per_eV_per_atom": 0.33, "unenhanced_sommerfeld_coefficient_mJ_per_K2_per_mol_of_atoms": 0.77, "density_g_per_cm3": 6.01, "volume_Å3_per_atom": 21.88, "magnetic_order": "none", "dimensions_of_bonding": 3, "is_polar": false, "nearest_neighbours_Å": {"Ge–Ge": 2.51, "Y–Ge": 2.91}, "neighbours": {"Y": "10 Ge (2 at 2.91, 4 at 3.05 and 4 at 3.38 Å) and 5 Y (1 at 3.67 and 4 at 3.76 Å)", "Ge1": "4 Ge at 2.87 Å and 8 Y at 3.38 Å", "Ge2": "3 Ge (1 at 2.51 and 2 at 2.87 Å) and 6 Y (2 at 2.91 and 4 at 3.05 Å)"}, "lowest_mixture_of_other_formulas": [{"formula": "Y3Ge5", "space_group": "Fdd2", "share_of_atoms": 0.533, "formation_energy_eV_per_atom": -0.774, "structure_is_from": "the Materials Project"}, {"formula": "Y3Ge4", "space_group": "Cmcm", "share_of_atoms": 0.467, "formation_energy_eV_per_atom": -0.868, "structure_is_from": "the Materials Project"}], "energy_above_that_mixture_meV_per_atom": 71}, "structure": {"cell": {"a": 7.229, "c": 4.187}, "sites": [["Y", "4g", 0.1796, 0.6796, 0], ["Ge", "2b", 0, 0, 0.5], ["Ge", "4h", 0.3772, 0.8772, 0.5]], "relaxed_in": "r²SCAN", "before_relaxation": {"source": "a calculated one from the Alexandria database", "space_group": "P4/mbm", "cell": {"a": 7.3, "c": 4.179}, "sites": [["Y", "4g", 0.1795, 0.6795, 0], ["Ge", "2b", 0, 0, 0.5], ["Ge", "4h", 0.377, 0.877, 0.5]]}}, "notes_on_the_results": {"notes": ["The crystal lies 79 meV per atom above another structure of this formula, one from our own calculations in space group Fmmm. That structure has a formation energy of −0.826 eV per atom and 22.4 Å³ per atom, and is listed with 10 atoms in its primitive cell. On its own mesh of k-points, that structure's gap is zero in r²SCAN.", "No lower state came from starting with parallel spins."]}, "run_times": {"relaxation_and_ground_state": ["The learned potential PET-MAD, first guess at the structure, which DFT may not use (10 atoms): 13 s on 4 vCPUs (AMD EPYC).", "r²SCAN single point, 5 runs (10 atoms): from 13 s (160 k-points, light settings) to 23 s (160 k-points, spin-polarised, light settings) on 4 vCPUs (AMD EPYC), summing to 90 s.", "r²SCAN relaxation (10 atoms, 225 k-points, 5 steps): 9 s on 16 vCPUs (AMD EPYC).", "r²SCAN single point with band energies (10 atoms, 192 k-points, bands at 128 k-points): 9 s on 16 vCPUs (AMD EPYC).", "Together these used 12 vCPU-minutes."]}}